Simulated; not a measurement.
{"formula": "Fr3PdH5", "space_group": "P4/mbm", "property": "spin–orbit splittings at the band edges", "method": {"name": "r²SCAN with spin–orbit coupling", "program": "dft", "known_error": "In our tests on 11 semiconductors with no atom heavier than tellurium, r²SCAN's split-off energies were typically 5% under the measured ones (in Carrier and Wei, arXiv:cond-mat/0403409), while its gaps are usually too narrow, and its spin splittings have had only one test against measurement (Sakano et al., arXiv:1205.3005)."}, "notes": ["The bands, and so the gap, were made self-consistent with spin–orbit coupling, with no atom moved.", "The crystal has an inversion, which with time reversal keeps every level twofold, so no band's spins are split.", "The remaining notes are on the crystal's structure and ground state.", "Nearly all the compounds of Fr from which the hull is built are copies of like elements' compounds, so a missing competing phase is likelier than usual.", "The gap in r²SCAN is typically 20 to 30% too narrow, by our tests."], "structure": {"cell": {"a": 8.328, "c": 6.413}, "sites": [["Fr", "2a", 0, 0, 0], ["Fr", "4h", 0.1839, 0.6839, 0.5], ["Pd", "2d", 0, 0.5, 0], ["H", "2b", 0, 0, 0.5], ["H", "8k", 0.3997, 0.8997, 0.1797]], "relaxed_in": "r²SCAN", "starting_structure": "a guess, made by putting other elements into another crystal's structure, with its cell estimated from like compounds, by learned potentials and a fit to DFT's volumes"}, "values": {"r²SCAN_gap_without_the_coupling_eV": 2.28, "r²SCAN_gap_with_the_coupling_eV": 2.26, "valence_top_at": "Z", "conduction_bottom_at": "M", "valence_spin_splitting_meV": 0, "valence_spin_splitting_coefficient_α_eV_Å": 0, "conduction_spin_splitting_meV": 0, "conduction_spin_splitting_coefficient_α_eV_Å": 0}, "ground_state": {"method": "r²SCAN", "program": "dft", "energy_above_hull_meV_per_atom": 0, "magnetic_order": "none"}, "notes_on_the_results": {"notes": ["Without the coupling, neither edge is a threefold level that lies clear of the other bands, so no split-off energy is given."]}, "run_times": {"this_property": ["r²SCAN+SOC single point with band energies (18 atoms, 24 k-points, with a search for the band edges over many further k-points): 4.1 min on 16 vCPUs (Intel Xeon)."]}}